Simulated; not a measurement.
{"formula": "RbLiU2S5", "space_group": "I4/mcm", "property": "electric field gradients and quadrupole couplings", "method": {"name": "r²SCAN", "program": "dft", "known_error": "In our tests on 74 crystals, none a known magnet or with a U, 83 quadrupole couplings lay typically 10% from the measured ones, but small ones can be far off, and in four salts with nearly degenerate d orbitals Fe's Mössbauer splittings were mostly 1.6 to 3 times too large."}, "notes": ["The gradients are for atoms at rest. Vzz is the tensor's principal value of largest size. A coupling is the size of eQVzz/h, for the isotope's tabulated quadrupole moment Q (Stone, IAEA, INDC(NDS)-0833, 2021). A site's number counts its element's sites in the structure's order.", "Spin–orbit coupling is left out, which can move the gradients at and beside U. In our tests it moved some heavy elements' by next to nothing, and Bi's in Bi₂Se₃ by over half.", "The remaining notes are on the crystal's structure and ground state.", "A partly filled 5f shell has several states in r²SCAN, and a calculation can end in one that is up to 0.1 eV per atom above the lowest, with another gap and another ranking of the magnetic orders.", "The ground state's moments on uranium are the spins alone, without the orbital moments that spin–orbit coupling brings. The real moments on uranium, and their order, may be quite different, or they may vanish.", "r²SCAN puts the filled 5f levels of uranium too high and the empty ones too low, so the real gap may be much wider than r²SCAN's.", "With spin–orbit coupling a gap in r²SCAN is usually too narrow, so it needn't be nearer the real one than the gap without.", "r²SCAN can choose the wrong magnetic order, or give one to a crystal that really has none."], "caution": "The crystal's structure or ground state is in some doubt; see the notes after the results.", "values": {"sites": {"Rb": {"Vzz_1e21_V_per_m2": -1.93, "asymmetry": 0.0, "isotope": "87Rb", "quadrupole_coupling_size_MHz": 6.24, "highest_NQR_line_MHz": 3.12}, "Li": {"Vzz_1e21_V_per_m2": -0.091, "asymmetry": 0.0, "Vzz_axis": "along c", "isotope": "7Li", "quadrupole_coupling_size_MHz": 0.088, "highest_NQR_line_MHz": 0.044}, "U": {"Vzz_1e21_V_per_m2": null}, "S1": {"Vzz_1e21_V_per_m2": -4.72, "asymmetry": 0.0, "isotope": "33S", "quadrupole_coupling_size_MHz": 7.92, "highest_NQR_line_MHz": 3.96}, "S2": {"Vzz_1e21_V_per_m2": 2.75, "asymmetry": 0.46, "isotope": "33S", "quadrupole_coupling_size_MHz": 4.62, "highest_NQR_line_MHz": 2.39}}}, "structure": {"cell": {"a": 7.691, "c": 14.122}, "sites": [["Rb", "4a", 0, 0, 0.25], ["Li", "4b", 0, 0.5, 0.25], ["U", "8h", 0.1644, 0.6644, 0], ["S", "4c", 0, 0, 0], ["S", "16l", 0.1429, 0.6429, 0.3794]], "relaxed_in": "r²SCAN", "starting_structure": "a calculated one from the Alexandria database"}, "ground_state": {"method": "r²SCAN", "program": "dft", "energy_above_hull_meV_per_atom": 8, "magnetic_order": "antiferromagnetic"}, "notes_on_the_results": {"notes": ["In 10²¹ V/m², Vzz comes out as +13.7 (asymmetry 0.18) at U. That isn't given as a value, since the f shell may be partly filled, and this calculation can't be relied on for which of its orbitals are filled.", "The gradients are those of the magnetic state, whose order, uneven filling of the orbitals or slight distortion can give a site a gradient or an asymmetry that the structure's symmetry forbids. Where it makes a site's atoms differ, the largest is given. Vzz runs from −4.72 to −4.45 at S1. An NQR line leaves out the hyperfine field of that order, which would split it.", "The remaining notes are on the crystal's structure and ground state.", "The ground state's band edges weren't searched for again with spin–orbit coupling, so its gap with that may be too wide."]}, "run_times": {"this_property": ["r²SCAN single point with electric field gradients (36 atoms, 63 k-points, spin-polarised): 67 s on 16 vCPUs (AMD EPYC)."]}}